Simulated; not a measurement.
{"formula": "CaPaNi2P2", "space_group": "P-3m1", "property": "Bader charges", "method": {"name": "r²SCAN, with Bader's analysis of the density", "program": "our DFT code", "known_error": "In our tests on over 100 crystals, our DFT code's and VASP's mean charges of an element differed by 0.01 e in the median, and by about 0.3 e at most, in perchlorates, where our DFT code's match a calculation with all the electrons."}, "notes": ["A Bader charge is not an oxidation state: in a salt it's usually smaller, and in an alloy it also counts how the atoms share the space.", "Our own script averages the atoms' charges, and gives any maximum of the density on a bond between two like atoms of a non-metal or metalloid to those atoms.", "Electrons between the atoms, as in an electride, count as an atom's unless the density has a maximum there.", "The values leave out spin–orbit coupling.", "The remaining notes are on the crystal's structure and ground state.", "Few compounds of Pa have been made, so a missing competing phase is likelier than usual.", "DFT can miss strong correlation in the 5f bands of protactinium, so the real states at the Fermi level may be quite different."], "values": {"mean_charges_e": {"Ca": 1.42, "Pa": 1.73, "Ni": -0.38, "P": -1.2}, "mean_basin_volumes_Å3": {"Ca": 13.3, "Pa": 19.0, "Ni": 14.4, "P": 21.2}}, "structure": {"cell": {"a": 3.897, "c": 7.859}, "sites": [["Ca", "1a", 0, 0, 0], ["Pa", "1b", 0, 0, 0.5], ["Ni", "2d", "1/3", "2/3", 0.2827], ["P", "2d", "1/3", "2/3", 0.7461]], "relaxed_in": "r²SCAN", "starting_structure": "a calculated one from the Alexandria database"}, "ground_state": {"method": "r²SCAN", "program": "our DFT code", "energy_above_hull_meV_per_atom": 0, "magnetic_order": "none"}, "run_times": {"this_property": ["Our DFT code, r²SCAN single point with Bader charges (6 atoms, 1,125 k-points): 40 s on 4 vCPUs (Intel Xeon)."]}}